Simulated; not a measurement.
{"material": "amorphous Si₆₅Al₃₀Y₅ oxynitride with 55% N", "nominal_atomic_percent": {"Al": 12.34, "N": 32.38, "O": 26.49, "Si": 26.73, "Y": 2.06}, "how_its_cells_were_made": "The learned potential PET-MAD-S 1.6 cooled 6 melts of about 100 atoms (starting temperature 3700 to 4200 K) at 82 to 93 K/ps, with its pressure corrected to DFT's, to 45% of their starting temperature, and then to 300 K in a few ps. VASP, in r²SCAN+rVV10 without spin, then relaxed each glass's atoms and volume at 0 K. Springs kept the hot anions from pairing. So fast a quench leaves more disorder than a real glass has, and the composition may really crystallise or unmix.", "cells": 6, "density": {"method": "The volume that VASP's r²SCAN+rVV10 gave after the learned potential's quench.", "known_error": "It was 4% from the measured density (root mean square) in 45 oxide glasses and dense films.", "g_per_cm3": 3.02}, "thermal_conductivity": {"method": "Calculated by the harmonic theory of Allen and Feldman, in r²SCAN+rVV10 without spin, by our plane-wave PAW DFT code. That relaxed each cell's atoms again at its volume, to 0.003 eV/Å, and found its force constants by perturbation theory, at 500 eV and Γ. They were interpolated to 4×4×4 wavevectors, with the long-ranged forces of the Born charges. A mode's diffusivity sums its couplings to the others by the heat flux, and we gave that sum's delta function a Gaussian's standard deviation of 1.6 to 1.7 meV, which is four spacings of the lower half of the modes. The modes have Bose–Einstein statistics, and the structure is frozen at every temperature. Anharmonicity, the long free paths of sound waves, any electrons' heat and a film's interfaces are left out.", "known_error": "It usually reads low, and it failed its check on films. For about 55 bulk oxide glasses at room temperature, it gave a median 0.8 of the measured value, and 0.65 to 1.1 for eight in ten. About a quarter of those were measured as diffusivities, which we multiplied by our own heat capacities. For 19 oxide and nitride films the median was 0.8 too, but that range was 0.5 to 1.6, and it predicted the changes between one laboratory's films no better than assuming none. In–Zn and In–Ga–Zn oxides read 0.45 to 0.75, and no oxide of Hf or Zr could be checked. Other temperatures are nearly unchecked, and the cold values can be much lower still, as Si₃N₄'s was at 100 K.", "numerical_tests": "In tests on three to fourteen oxide cells each, other k-points, a higher cutoff or HSE06 moved the value at 300 K by under 2%. Twice the atoms moved Al₂O₃'s by 2%, and SiO₂'s by −1 ± 8%. VASP's force constants, with our own sum, agreed within 3% in two cells.", "cautions": ["Some of these results are doubtful; see the notes after them."], "at_300_k_w_per_m_k": 1.17, "its_standard_error_over_the_cells": 0.02, "by_cell_at_300_k_w_per_m_k": {"1": 1.24, "2": 1.21, "3": 1.16, "4": 1.1, "5": 1.15, "6": 1.16}, "thermal_diffusivity_at_300_k_mm2_per_s": 0.559, "by_temperature_w_per_m_k": {"100 K": 0.459, "150 K": 0.717, "200 K": 0.913, "250 K": 1.06, "300 K": 1.17, "400 K": 1.32, "500 K": 1.41, "600 K": 1.46}, "notes_on_the_results": {"cautions": ["In cell 4, halving or doubling the Gaussian changes the value at 100 K by 11%."]}}, "minimum_thermal_conductivity": {"method": "Cahill and Pohl's formula, for comparison, with the speeds of sound from Voigt's averages of VASP's r²SCAN+rVV10 elastic constants. For those a learned potential proposed how the ions follow a strain.", "known_error": "For about 75 oxides and nitrides, the value at 300 K was a median 1.0 times the measured one, and 0.7 to 1.6 for eight in ten. Such cells' Young's moduli average about a fifth under the measured ones, so the speeds are probably a tenth low.", "longitudinal_and_transverse_speeds_km_per_s": [8.17, 4.62], "at_300_k_w_per_m_k": 1.4, "at_high_temperature_w_per_m_k": 1.9}, "thermodynamics": {"method": "Our harmonic sums over the same r²SCAN+rVV10 modes of our DFT code, at constant volume.", "known_error": "They weren't checked against measurements. They leave out anharmonicity, expansion, the glass transition and the configurational entropy.", "heat_capacity_j_per_g_k": {"100 K": 0.199, "150 K": 0.349, "200 K": 0.483, "250 K": 0.597, "300 K": 0.692, "400 K": 0.833, "500 K": 0.924, "600 K": 0.985}, "vibrational_entropy_at_300_k_j_per_k_and_mole_of_atoms": 12.2, "zero_point_energy_mev_per_atom": 102.0}, "vibrations": {"method": "Our sums over the same harmonic r²SCAN+rVV10 modes and Allen–Feldman diffusivities of our DFT code, with the cells pooled. A participation ratio is 1 where all atoms share a mode's energy equally.", "known_error": "They weren't checked against measurements. In four cells of various glasses, VASP's wavenumbers agreed within about 5 cm⁻¹ (root mean square). So small a cell describes the lowest band poorly, and overstates a localised mode's participation ratio.", "columns": ["per cent of the modes", "their mean diffusivity in mm²/s", "per cent of the conductivity at 300 K", "their mean participation ratio at Γ", "per cent of the infrared intensity at Γ, by the Born charges of every cell"], "by_wavenumber_per_cm": {"0 to 100": [2.4, 1.266, 9.1, 0.17, 0.3], "100 to 200": [9.9, 0.758, 21.6, 0.39, 1.3], "200 to 300": [12.7, 0.669, 22.7, 0.48, 2.4], "300 to 400": [13.7, 0.589, 19.3, 0.47, 4.7], "400 to 500": [11.6, 0.485, 11.7, 0.47, 6.9], "500 to 600": [8.7, 0.406, 6.2, 0.42, 7.3], "600 to 700": [9.1, 0.324, 4.2, 0.36, 10.0], "700 to 800": [7.6, 0.207, 1.8, 0.26, 13.2], "800 to 900": [7.6, 0.2, 1.3, 0.2, 19.7], "900 to 1000": [7.1, 0.226, 1.1, 0.18, 17.6], "1000 to 1100": [5.8, 0.249, 0.7, 0.15, 9.8], "1100 to 1200": [3.1, 0.222, 0.3, 0.08, 5.9], "1200 to 1300": [0.6, 0.068, 0.0, 0.03, 0.6], "1300 to 1400": [0.1, 0.048, 0.0, 0.02, 0.4]}}, "dielectric_response": {"method": "Perturbation theory in r²SCAN+rVV10 by our DFT code, on a shifted 2×2×2 mesh, with the ions' part from the harmonic modes at Γ. One soft mode can dominate that part in a cell, so these are medians over every cell.", "known_error": "These weren't themselves checked against measurements. In 356 oxide cells both constants were a median 2% above those of a method in VASP, whose static constant erred by about 25% against measured oxides. That one was 1.6 to 1.8 times too high for five of nine films with much La or Zr, and only 0.4 to 0.6 of the four highest measured constants, those of Nb₂O₅, SrTa₂O₆, LaLuO₃ and a bismuth borate.", "electronic_dielectric_constant": 3.43, "static_dielectric_constant": 8.79, "mean_born_charges_e": {"Al": 2.78, "N": -2.31, "O": -1.96, "Si": 3.17, "Y": 3.68}}, "run_times": ["r²SCAN+rVV10 relaxation, perturbation theory with a field and Allen–Feldman sums in our DFT code, 6 runs (97 to 102 atoms): 327 to 431 s each on 16 vCPUs (AMD EPYC)."]}